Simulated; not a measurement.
{"formula": "Sc8Fe2Ag", "space_group": "Imm2", "property": "altermagnetism and spin splitting", "method": {"name": "r²SCAN", "program": "The DFT code and BoltzTraP2 26.3.1", "known_error": "Its classing of a given order agreed with a second analysis for all 137 antiferromagnets in our tests, and r²SCAN overstated the largest splitting by 40% in the one metal that we set against photoemission (Yang et al., arXiv:2405.12575)."}, "notes": ["In the calculated order, spins are opposed in all of the Fe–Fe pairs at 4.73 Å and in none at 4.83 Å. The real crystal's pattern can be another.", "The remaining notes are on the crystal's structure and ground state.", "r²SCAN puts the magnetic metals Cr, Fe and Co too low in energy beside many of their compounds, so one that has been made can seem unstable, most of all where that element is among its competing phases.", "r²SCAN can give a metal moments that are too large, or that the real one lacks, and can choose the wrong order."], "structure": {"cell": {"a": 4.825, "b": 14.583, "c": 6.523}, "sites": [["Sc", "2a", 0, 0, 0], ["Sc", "2b", 0, 0.5, 0.2117], ["Sc", "4d", 0, 0.1619, 0.6269], ["Sc", "4d", 0, 0.2098, 0.0974], ["Sc", "4d", 0, 0.3876, 0.7822], ["Fe", "4d", 0, 0.3335, 0.4026], ["Ag", "2a", 0, 0, 0.4154]], "relaxed_in": "r²SCAN", "starting_structure": "a calculated one from the Alexandria database"}, "values": {"is_altermagnet": true, "largest_spin_moment_within_a_sphere_μB": 2.36, "wave_type": "d", "mean_splitting_in_the_top_1_eV_of_filled_states_eV": 0.023, "mean_splitting_in_the_bottom_1_eV_of_empty_states_eV": 0.026, "largest_splitting_in_those_filled_states_eV": 0.158, "largest_spin_polarisation_of_a_current_percent": 18, "is_clearly_below_other_sorts_of_order": false, "best_other_order_less_best_altermagnet_meV_per_magnetic_atom": -11}, "ground_state": {"method": "r²SCAN", "program": "dft", "energy_above_hull_meV_per_atom": 82, "magnetic_order": "antiferromagnetic"}, "notes_on_the_results": {"notes": ["It is an altermagnet, of d-wave type. No translation or inversion takes one spin's atoms to the other's, but a twofold rotation does. So the two spins' bands are split, with a sign that changes across two surfaces through Γ. Of the orders that were searched, the best that isn't an altermagnet lies within 4 meV per Fe of it, which is too close to rank. That compares the best order of each sort on the structure and k-points of the search's rougher runs, and so leaves out what each gains by relaxing. An order that alternates from cell to cell is no altermagnet. For each of the 4 distinct ways to double the cell, the one that is most like this order was also run, with no atom moved from this order's own relaxed structure. The lowest of those, which alternates across the (010) planes, lies 11 meV per Fe lower. The energy that is given for the best other order counts the lowest of the doubled cells too.", "The splittings leave out spin–orbit coupling, and are between each band and the same band of the other spin at its k-point. A mean splitting is over a mesh of 1,009 k-points that is skewed to keep off the planes where symmetry allows no splitting. The largest splitting found in the top 1 eV of the filled states is 0.16 eV, between −1.06 and −0.90 eV from the Fermi level, at a point near k = (0.03, 0.68, 0.2). Bands are paired in order of energy, which understates a splitting where they cross. By BoltzTraP2, at 300 K and with one relaxation time for both spins, a current is polarised by up to 18%, one way along [0 1 3] and the other way along [0 1 −3]. Here k is in the reciprocal axes of the conventional cell."]}, "run_times": {"this_property": ["r²SCAN single point with band energies (11 atoms, 432 k-points, bands at 504 k-points, spin-polarised): 2.7 min on 16 vCPUs (Intel Xeon).", "BoltzTraP2, band interpolation and Boltzmann transport for one spin (11 atoms, 8 bands, 257 irreducible k-points): 2 s on 16 vCPUs (AMD EPYC).", "r²SCAN single point, 5 runs (spin-polarised): from 46 s (11 atoms, 288 k-points) to 1.9 min (22 atoms, 144 k-points) on 16 vCPUs (AMD EPYC), summing to 6.7 min.", "Together these used 2.5 vCPU-hours."]}}